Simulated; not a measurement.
{"formula": "NpI2Cl5", "space_group": "P-1", "property": "Mössbauer parameters", "of": {"nucleus": "237Np"}, "method": {"name": "r²SCAN+rVV10", "program": "dft", "known_error": "In our tests its isomer shifts missed 6 measured ones by 6 mm/s on average, of a range of 92."}, "notes": ["The parameters are for atoms at rest. They are calculated with harder PAW data than usual. Velocities are for the γ ray of 59.54 keV. The coupling is eQVzz, for the ground level's tabulated quadrupole moment Q of +3886 mb (Stone, IAEA, INDC(NDS)-0833, 2021). A site's number counts its element's sites in the structure's order.", "The isomer shift is against NpAl₂, from the density at the nucleus by a straight line that is fitted to the measured shifts of 6 sites. So few sites, of which only one is in a metal, make the known error itself unsure. The one of Np(VI) was missed by 16 mm/s when it was left out of the fit. We haven't compared this nucleus's calculated couplings with measured ones.", "Spin–orbit coupling is left out, which can move the gradients at and beside Np and I. In our tests it moved some heavy elements' by next to nothing, and Bi's in Bi₂Se₃ by over half.", "The gradients are those of the magnetic state, whose order, uneven filling of the orbitals or slight distortion can give a site a gradient or an asymmetry that the structure's symmetry forbids.", "The remaining notes are on the crystal's structure and ground state.", "A partly filled 5f shell has several states in r²SCAN, and a calculation can end in one that is up to 0.1 eV per atom above the lowest, with another gap and another ranking of the magnetic orders. An order of the 5f electrons can distort a crystal far more here than it really does: in our tests it strained a cubic one by 3.5%.", "The ground state's moments on neptunium are the spins alone, without the orbital moments that spin–orbit coupling brings. The real moments on neptunium, and their order, may be quite different, or they may vanish.", "r²SCAN puts the filled 5f levels of neptunium too high and the empty ones too low, so the real gap may be much wider than r²SCAN's, as it was by 1.5 to 2 eV in our tests of three dioxides.", "r²SCAN+rVV10 can choose the wrong magnetic order, or give one to a crystal that really has none."], "caution": "The crystal's structure or ground state is in some doubt; see the notes after the results.", "values": {"sites": {"Np1": {"isomer_shift_mm_per_s": -5, "quadrupole_coupling_mm_per_s": null}, "Np2": {"isomer_shift_mm_per_s": -5, "quadrupole_coupling_mm_per_s": null}}, "mean_isomer_shift_mm_per_s": -5}, "structure": {"cell": {"a": 7.676, "b": 8.597, "c": 9.069, "alpha": 92.26, "beta": 108.33, "gamma": 106.9}, "sites": [["Np", "1a", 0, 0, 0], ["Np", "1f", 0.5, 0, 0.5], ["I", "2i", 0.0972, 0.4157, 0.6361], ["I", "2i", 0.3927, 0.6412, 0.8596], ["Cl", "2i", 0.0833, 0.2604, 0.1804], ["Cl", "2i", 0.1772, 0.8921, 0.5564], ["Cl", "2i", 0.2403, 0.1614, 0.8648], ["Cl", "2i", 0.3036, 0.9236, 0.1864], ["Cl", "2i", 0.4911, 0.2904, 0.5263]], "relaxed_in": "r²SCAN+rVV10", "starting_structure": "a calculated one from the Alexandria database"}, "ground_state": {"method": "r²SCAN+rVV10", "program": "dft", "energy_above_hull_meV_per_atom": 65, "magnetic_order": "ferrimagnetic"}, "notes_on_the_results": {"notes": ["At Np1 the calculation gives a quadrupole coupling eQVzz of +41.18 mm/s, from Vzz = +21.0 at 86° to its shortest bond (to Cl) and η = 0.82, with Vzz in 10²¹ V/m².", "At Np2 the calculation gives a quadrupole coupling eQVzz of +55.05 mm/s, from Vzz = +28.1 at 80° to its shortest bond (to Cl) and η = 0.56, with Vzz in 10²¹ V/m².", "No quadrupole coupling is given as a value, since the f shell may be partly filled, and this calculation can't be relied on for which of its orbitals are filled.", "No hyperfine field is given, since at Np it usually comes mostly from the 5f electrons' orbital moment, which needs spin–orbit coupling.", "The remaining notes are on the crystal's structure and ground state.", "The crystal's relaxation began in space group C2/m with 8 atoms in the primitive cell, and didn't keep that symmetry.", "Its opposed Np moments are equal, as in an antiferromagnet, and it counts as ferrimagnetic only because no symmetry relates their sites.", "Against the structure on which the magnetic orders were first compared, the lowest one's relaxation strains the crystal by up to 13.5% and shifts atoms by up to 1.48 Å."]}, "run_times": {"this_property": ["r²SCAN+rVV10 single point with electric field gradients (16 atoms, 210 k-points, spin-polarised, 800 eV cutoff): 28 min on 16 vCPUs (Intel Xeon)."]}}